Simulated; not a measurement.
{"formula": "In2CrF6", "space_group": "P-1", "property": "dielectric response", "method": {"name": "r²SCAN+U (U = 1 eV on Cr) finite displacements for the vibrations and the Born charges, by forces and Berry phases, and HSE06 perturbation theory for the electronic permittivity, at 0 K, in its magnetic order", "program": "dft", "known_error": "In our tests of this method on magnetic insulators in which HSE06 gave a value, most of them with a U, the electronic permittivity was typically 5% from the measured one (12 crystals, whose mean errors reached 10%), and the static one typically 7% (15, many measured at room temperature, whose mean errors reached 21%)."}, "notes": ["Perturbation theory here doesn't take r²SCAN with spin, so the electronic permittivity is HSE06's, on the same structure.", "The indices and the reflectance, at normal incidence, hold well below the gap and above the vibrations, and the polarisability is by Clausius and Mossotti's relation. A single permittivity is a mean over directions, and the single index and the reflectance follow from the mean electronic permittivity. The principal indices are listed lowest first, and the birefringence is their spread.", "Tensors have x along a and y in the plane of a and b, and a Born tensor is that of the atom at its site's listed position, with a row for each direction of the field. An element's sites are numbered in the structure's order.", "The listed frequencies are harmonic, at Γ and transverse, with each degenerate set given once. Stability away from Γ wasn't calculated.", "The remaining notes are on the crystal's structure and ground state.", "In our tests on five chlorides and bromides, the gap in r²SCAN with a U was up to 1.5 eV too narrow. We have tested no fluoride, whose gap may be several eV too narrow.", "r²SCAN+U can choose the wrong magnetic order, or give one to a crystal that really has none."], "values": {"static_permittivity": 9.97, "electronic_permittivity": 3.02, "ionic_permittivity": 6.96, "refractive_index": 1.74, "principal_refractive_indices": [1.655, 1.694, 1.853], "birefringence": 0.198, "reflectance_below_the_gap": 0.072, "electronic_polarisability_Å3_per_formula_unit": 12.1, "static_permittivity_tensor": [[9.6, -1.4, 0.51], [-1.4, 10.5, -1.68], [0.51, -1.68, 9.87]], "electronic_permittivity_tensor": [[3.11, 0.19, 0.22], [0.19, 2.86, 0.18], [0.22, 0.18, 3.07]], "born_charges_e": [{"site": "In", "mean": 2.84, "tensor": [[2.83, -0.2, -0.02], [-0.06, 2.68, 0.13], [0.07, 0.16, 3.03]]}, {"site": "Cr", "mean": 2.27, "tensor": [[2.2, -0.05, -0.18], [-0.38, 2.01, -0.1], [-0.29, -0.12, 2.6]]}, {"site": "F1", "mean": -1.36, "tensor": [[-1.84, 0.29, 0.22], [0.1, -0.97, 0.4], [-0.14, 0.33, -1.27]]}, {"site": "F2", "mean": -1.34, "tensor": [[-1.15, -0.28, -0.4], [-0.33, -0.96, -0.23], [-0.14, -0.13, -1.92]]}, {"site": "F3", "mean": -1.27, "tensor": [[-0.94, 0.21, 0.29], [0.48, -1.75, -0.25], [0.35, -0.3, -1.14]]}], "infrared_active_frequencies_cm-1": [106, 120, 145, 154, 220, 223, 240, 265, 303, 372, 386, 501], "permittivity_that_each_adds": [2.29, 0.24, 0.68, 0.69, 0.57, 0.71, 0.27, 0.28, 0.17, 0.6, 0.18, 0.26], "other_optical_frequencies_cm-1": [83, 119, 139, 197, 223, 239, 255, 280, 292, 353, 404, 492], "highest_polar_longitudinal_frequency_cm-1": 584}, "structure": {"cell": {"a": 5.016, "b": 5.027, "c": 5.645, "alpha": 74.39, "beta": 66.84, "gamma": 85.98}, "sites": [["In", "2i", 0.3915, 0.4189, 0.3446], ["Cr", "1a", 0, 0, 0], ["F", "2i", 0.042, 0.7626, 0.338], ["F", "2i", 0.2482, 0.3769, 0.0551], ["F", "2i", 0.3924, 0.9431, 0.7628]], "relaxed_in": "r²SCAN+U (U = 1 eV on Cr)", "starting_structure": "a calculated one from the Alexandria database"}, "ground_state": {"method": "r²SCAN+U", "program": "dft", "energy_above_hull_meV_per_atom": 32, "magnetic_order": "antiferromagnetic"}, "notes_on_the_results": {"notes": ["Of the 6.96 that the ions add to the mean permittivity, 2.29 comes from the vibration at 106 cm⁻¹ (kinetic energy 65% F, 22% In and 13% Cr), 0.71 from that at 223 cm⁻¹ (77% F and 20% In) and 0.69 from that at 154 cm⁻¹ (52% Cr and 39% F). The polar vibrations' mean frequency, weighted by what each adds and taken over inverse squares, is 146 cm⁻¹.", "The lowest optical vibration's kinetic energy is 88% In and 12% F, and the highest one's 64% F and 36% Cr.", "The structure's symmetry forbids piezoelectricity.", "For comparison, the crystal was relaxed again and calculated wholly in PBEsol, with a U of 2.8 eV on Cr. Its volume there is 0.5% larger. Its gap on the k-mesh is then 1.80 eV. That gives a mean electronic permittivity of 3.55 and a static one of 10.9, with the lowest vibration at 81 cm⁻¹. That relaxation, and any run in PBEsol with phonons or Berry phases, count in this record's times, but not in its values."]}, "run_times": {"this_property": ["r²SCAN+U finite-difference Γ-point phonons with their ground state (18 atoms, 72 k-points, spin-polarised): 4.6 min on 16 vCPUs (AMD EPYC).", "r²SCAN+U single point with Berry-phase polarisation, 28 runs (18 atoms, 120 k-points, spin-polarised): 15 to 45 s each on 16 vCPUs, summing to 15 min.", "HSE06 single point (18 atoms, 18 k-points, spin-polarised): 2.9 min on 16 vCPUs (AMD EPYC).", "HSE06 DFPT permittivity and Born charges with their ground state (18 atoms, 18 k-points, further k-points of its own for the field's response, spin-polarised): 3.3 min on 32 vCPUs (AMD EPYC).", "PBEsol+U single point, 4 runs (18 atoms, spin-polarised): from 9 s (24 k-points, light settings) to 15 s (40 k-points) on 4 vCPUs (AMD EPYC), summing to 48 s.", "PBEsol+U single point (18 atoms, 168 k-points, spin-polarised): 18 s on 16 vCPUs (AMD EPYC).", "PBEsol+U search for the lowest filling of the orbitals, 2 runs (18 atoms, 12 k-points, spin-polarised, light settings): 6 to 8 s each on 4 vCPUs (AMD EPYC).", "PBEsol+U relaxation (18 atoms, 40 k-points, spin-polarised, 7 steps): 16 s on 16 vCPUs (AMD EPYC).", "PBEsol+U single point with band energies, 2 runs (18 atoms, 168 k-points, spin-polarised): 18 s (bands at 29 k-points) and 29 s (bands at 155 k-points) on 16 vCPUs (AMD EPYC).", "PBEsol+U DFPT Γ-point phonons, permittivity and Born charges with their ground state (18 atoms, 72 k-points, further k-points of its own for the field's response, spin-polarised): 2.4 min on 16 vCPUs (Intel Xeon).", "Together these used 8.9 vCPU-hours."]}}